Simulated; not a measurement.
{"formula": "YScSb2", "space_group": "P4/mmm", "property": "band gap", "method": {"name": "HSE06, without phonons or spin–orbit coupling, but for the values that name the coupling", "program": "dft", "known_error": "In our tests HSE06 closed several narrow gaps, of up to 0.3 eV, and an optical one of 0.75 eV. A zero can also be false where the real crystal has a lower symmetry."}, "caution": "The crystal's structure or ground state is in some doubt; see the notes after the results.", "values": {"band_gap_eV": 0.0, "band_gap_with_spin_orbit_eV": 0.0}, "structure": {"cell": {"a": 4.269, "c": 6.035}, "sites": [["Y", "1a", 0, 0, 0], ["Sc", "1d", 0.5, 0.5, 0.5], ["Sb", "1b", 0, 0, 0.5], ["Sb", "1c", 0.5, 0.5, 0]], "relaxed_in": "r²SCAN+rVV10", "starting_structure": "a calculated one from the Alexandria database"}, "ground_state": {"method": "r²SCAN+rVV10", "program": "dft", "energy_above_hull_meV_per_atom": 39, "band_gap_eV": 0.0, "band_gap_with_spin_orbit_eV": 0.0, "magnetic_order": "none"}, "notes_on_the_results": {"notes": ["When HSE06 is made self-consistent with spin–orbit coupling, there is still no gap.", "The remaining notes are on the crystal's structure and ground state.", "Another structure of this formula, one from Alexandria in space group R-3m, lies 29 meV per atom below the crystal."]}, "run_times": {"this_property": ["HSE06 single point with band energies (4 atoms, 245 k-points, bands at 4 k-points): 17 s on 16 vCPUs (Intel Xeon).", "r²SCAN+SOC single point with band energies (4 atoms, 256 k-points, with a search for the band edges over many further k-points): 4 s on 16 vCPUs (AMD EPYC).", "HSE06+SOC single point with band energies (4 atoms, 245 k-points, bands at 2 k-points): 62 s on 16 vCPUs (AMD EPYC).", "r²SCAN single point, 2 runs (4 atoms): 4 s (96 k-points) and 15 s (1,936 k-points) on 4 vCPUs (Intel Xeon).", "r²SCAN single point with band energies (4 atoms, 392 k-points, bands at 193 k-points): 14 s on 4 vCPUs (Intel Xeon).", "Together these used 24 vCPU-minutes."]}}